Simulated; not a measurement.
{"formula": "La5Ag4In", "space_group": "P4/mmm", "property": "orbital make-up of the electronic states", "method": {"name": "r²SCAN, with Löwdin's projections of the states", "program": "our DFT code", "known_error": "In our tests on 61 crystals, our DFT code and VASP agreed within 0.05 eV on a centre and 1 point on a share nine times in ten, but another choice of orbitals often changes a share by 10 to 60% of itself, and typically moves a centre by 0.1 eV, or by 0.3 for an early metal's d and 0.7 for a metal's p."}, "notes": ["Our DFT code projects the states on free atoms' orbitals, made orthogonal by Löwdin's method, and our own script averages over energy, so counts and shares are approximate.", "A shell's centre is the mean energy of the middle 80% of its filled states, over all its element's atoms, and its marks are the means around their 10% and 90% points. Its count includes its share of the bonds, so a formally empty shell has one too.", "Energies are from the Fermi level, and states are counted down to −12 eV, or −17 for La 5d, In 5s and In 5p. A shell may have gaps between its marks, so its centre is a mean and needn't be a level. Weight in a distant band can pull a mark far out, and the centre too.", "Densities of states are of both spins, and are converged to about 5%, except beside narrow peaks and in dips. Those at the Fermi level are averaged over about 0.1 eV, so beside a steep edge they take in its tail.", "The rest of the states lies in shells that aren't named, such as most elements' outer s, or in no orbital, as between the atoms. Most metals' empty p shells aren't projected on, so their neighbours' counts and shares take in part of that weight.", "The d shell of La is wide enough to take in part of the neighbours' states, so its weight in the filled states and at the Fermi level can be too high.", "The f shell of La is empty in the free atom, so its count is mixed in from other states, and its weight in the filled states and at the Fermi level depends much on the projection.", "These states are calculated without spin–orbit coupling, which would split In 5p."], "values": {"filled_shells": {"La 5d": {"electrons_per_atom": 2.2, "centre_eV": -1.73, "lower_mark_eV": -5.0, "upper_mark_eV": -0.2}, "La 4f": {"electrons_per_atom": 0.1, "centre_eV": -1.38, "lower_mark_eV": -5.0, "upper_mark_eV": -0.1}, "Ag 4d": {"electrons_per_atom": 9.7, "centre_eV": -5.06, "lower_mark_eV": -5.3, "upper_mark_eV": -4.7}, "In 5s": {"electrons_per_atom": 1.2, "centre_eV": -5.33, "lower_mark_eV": -6.3, "upper_mark_eV": -3.5}, "In 5p": {"electrons_per_atom": 2.0, "centre_eV": -1.43, "lower_mark_eV": -3.7, "upper_mark_eV": -0.4}}, "states_at_the_fermi_level_per_eV_per_atom": 0.73, "mean_states_per_eV_per_atom_in_ranges_from_the_fermi_level": {"−1.5 to 0 eV": 0.68, "−0.3 to 0 eV": 0.8, "0 to 0.3 eV": 1.14, "0 to 1.5 eV": 1.37}, "shares_at_the_fermi_level_percent": {"La 5d": 71, "La 4f": 7, "In 5p": 4, "Ag 4d": 3, "In 5s": 1, "the rest": 14}, "states_at_the_fermi_level_per_eV_per_atom_of_its_element": {"La 5d": 1.04, "La 4f": 0.1, "Ag 4d": 0.061, "In 5s": 0.045, "In 5p": 0.26}}, "structure": {"cell": {"a": 3.823, "c": 19.446}, "sites": [["La", "1a", 0, 0, 0], ["La", "2g", 0, 0, 0.1961], ["La", "2g", 0, 0, 0.3928], ["Ag", "2h", 0.5, 0.5, 0.0978], ["Ag", "2h", 0.5, 0.5, 0.2921], ["In", "1d", 0.5, 0.5, 0.5]], "relaxed_in": "r²SCAN", "starting_structure": "a calculated one from the Alexandria database"}, "ground_state": {"method": "r²SCAN", "program": "our DFT code", "energy_above_hull_meV_per_atom": 14, "magnetic_order": "none"}, "notes_on_the_results": {"notes": ["Within 1.5 eV of the Fermi level the density of states, per eV and atom and averaged over about 0.1 eV, is highest (3.35) at the upper end of that range. Within 1.5 eV of the Fermi level it is lowest (0.37) at the lower end of that range."]}, "run_times": {"this_property": ["Our DFT code, r²SCAN single point with density of states (10 atoms, 243 k-points, 1,156-point k-mesh for the density of states): 23 s on 16 vCPUs (AMD EPYC)."]}}